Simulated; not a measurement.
{"material": "amorphous In₇₄W₁₈Zn₈ oxide", "nominal_atomic_percent": {"In": 27.11, "O": 63.37, "W": 6.59, "Zn": 2.93}, "how_its_cells_were_made": "The learned potential PET-MAD-S 1.6 cooled 6 melts of about 102 atoms (starting temperature 3100 to 3300 K) at 67 to 72 K/ps, with its pressure corrected to DFT's, to 45% of their starting temperature, and then to 300 K in a few ps. VASP, in r²SCAN+rVV10 without spin, then relaxed each glass's atoms and volume at 0 K. Springs kept the hot anions from pairing. So fast a quench leaves more disorder than a real glass has, and the composition may really crystallise or unmix.", "cells": 6, "density": {"method": "The volume that VASP's r²SCAN+rVV10 gave after the learned potential's quench.", "known_error": "It was 4% from the measured density (root mean square) in 45 oxide glasses and dense films.", "g_per_cm3": 6.86}, "thermal_conductivity": {"method": "Calculated by the harmonic theory of Allen and Feldman, in r²SCAN+rVV10 without spin, by our plane-wave PAW DFT code. That relaxed each cell's atoms again at its volume, to 0.003 eV/Å, and found its force constants by perturbation theory, at 500 eV and Γ. They were interpolated to 4×4×4 wavevectors, with the long-ranged forces of the Born charges. A mode's diffusivity sums its couplings to the others by the heat flux, and we gave that sum's delta function a Gaussian's standard deviation of 0.94 to 0.98 meV, which is four spacings of the lower half of the modes. The modes have Bose–Einstein statistics, and the structure is frozen at every temperature. Anharmonicity, the long free paths of sound waves, any electrons' heat and a film's interfaces are left out.", "known_error": "It usually reads low, and it failed its check on films. For about 55 bulk oxide glasses at room temperature, it gave a median 0.8 of the measured value, and 0.65 to 1.1 for eight in ten. About a quarter of those were measured as diffusivities, which we multiplied by our own heat capacities. For 19 oxide and nitride films the median was 0.8 too, but that range was 0.5 to 1.6, and it predicted the changes between one laboratory's films no better than assuming none. In–Zn and In–Ga–Zn oxides read 0.45 to 0.75, and no oxide of Hf or Zr could be checked. Other temperatures are nearly unchecked, and the cold values can be much lower still, as Si₃N₄'s was at 100 K.", "numerical_tests": "In tests on three to fourteen oxide cells each, other k-points, a higher cutoff or HSE06 moved the value at 300 K by under 2%. Twice the atoms moved Al₂O₃'s by 2%, and SiO₂'s by −1 ± 8%. VASP's force constants, with our own sum, agreed within 3% in two cells.", "cautions": ["Some of these results are doubtful; see the notes after them."], "at_300_k_w_per_m_k": 0.712, "its_standard_error_over_the_cells": 0.01, "by_cell_at_300_k_w_per_m_k": {"1": 0.714, "2": 0.739, "3": 0.697, "4": 0.688, "5": 0.762, "6": 0.674}, "thermal_diffusivity_at_300_k_mm2_per_s": 0.296, "by_temperature_w_per_m_k": {"100 K": 0.413, "150 K": 0.534, "200 K": 0.616, "250 K": 0.673, "300 K": 0.712, "400 K": 0.761, "500 K": 0.787, "600 K": 0.803}, "notes_on_the_results": {"cautions": ["In cell 1, the Bragg reflections are near or over our limit for a glass, so there may be some crystalline order.", "In cells 2 and 3, some interpolated modes away from Γ are imaginary, and are left out."]}}, "minimum_thermal_conductivity": {"method": "Cahill and Pohl's formula, for comparison, with the speeds of sound from Voigt's averages of VASP's r²SCAN+rVV10 elastic constants. For those a learned potential proposed how the ions follow a strain.", "known_error": "For about 75 oxides and nitrides, the value at 300 K was a median 1.0 times the measured one, and 0.7 to 1.6 for eight in ten. Such cells' Young's moduli average about a fifth under the measured ones, so the speeds are probably a tenth low.", "longitudinal_and_transverse_speeds_km_per_s": [4.41, 2.25], "at_300_k_w_per_m_k": 0.81, "at_high_temperature_w_per_m_k": 0.88}, "thermodynamics": {"method": "Our harmonic sums over the same r²SCAN+rVV10 modes of our DFT code, at constant volume.", "known_error": "They weren't checked against measurements. They leave out anharmonicity, expansion, the glass transition and the configurational entropy.", "heat_capacity_j_per_g_k": {"100 K": 0.164, "150 K": 0.233, "200 K": 0.285, "250 K": 0.323, "300 K": 0.351, "400 K": 0.386, "500 K": 0.406, "600 K": 0.419}, "vibrational_entropy_at_300_k_j_per_k_and_mole_of_atoms": 22.4, "zero_point_energy_mev_per_atom": 63.6}, "vibrations": {"method": "Our sums over the same harmonic r²SCAN+rVV10 modes and Allen–Feldman diffusivities of our DFT code, with the cells pooled. A participation ratio is 1 where all atoms share a mode's energy equally.", "known_error": "They weren't checked against measurements. In four cells of various glasses, VASP's wavenumbers agreed within about 5 cm⁻¹ (root mean square). So small a cell describes the lowest band poorly, and overstates a localised mode's participation ratio.", "columns": ["per cent of the modes", "their mean diffusivity in mm²/s", "per cent of the conductivity at 300 K", "their mean participation ratio at Γ", "per cent of the infrared intensity at Γ, by the Born charges of every cell"], "by_wavenumber_per_cm": {"0 to 50": [2.5, 0.704, 7.7, 0.2, 0.4], "50 to 100": [10.3, 0.424, 18.8, 0.28, 1.4], "100 to 150": [11.8, 0.377, 18.7, 0.33, 3.1], "150 to 200": [9.8, 0.337, 13.6, 0.37, 5.1], "200 to 250": [9.1, 0.259, 9.3, 0.37, 5.3], "250 to 300": [6.5, 0.199, 4.9, 0.33, 7.2], "300 to 350": [6.6, 0.212, 5.0, 0.29, 9.4], "350 to 400": [6.7, 0.234, 5.2, 0.26, 9.1], "400 to 450": [6.1, 0.222, 4.2, 0.24, 9.8], "450 to 500": [5.8, 0.226, 3.7, 0.22, 10.1], "500 to 550": [5.6, 0.201, 2.9, 0.21, 7.6], "550 to 600": [5.1, 0.192, 2.3, 0.16, 6.0], "600 to 650": [3.7, 0.178, 1.4, 0.13, 4.8], "650 to 700": [3.1, 0.158, 0.9, 0.1, 4.4], "700 to 750": [2.0, 0.176, 0.6, 0.09, 4.7], "750 to 800": [1.3, 0.145, 0.3, 0.07, 3.8], "800 to 850": [1.1, 0.129, 0.2, 0.06, 3.1], "850 to 900": [1.4, 0.084, 0.1, 0.05, 3.2], "900 to 950": [0.9, 0.035, 0.0, 0.04, 1.2], "950 to 1000": [0.7, 0.005, 0.0, 0.03, 0.5]}}, "dielectric_response": {"method": "Perturbation theory in r²SCAN+rVV10 by our DFT code, on a shifted 2×2×2 mesh, with the ions' part from the harmonic modes at Γ. One soft mode can dominate that part in a cell, so these are medians over every cell.", "known_error": "These weren't themselves checked against measurements. In 356 oxide cells both constants were a median 2% above those of a method in VASP, whose static constant erred by about 25% against measured oxides. That one was 1.6 to 1.8 times too high for five of nine films with much La or Zr, and only 0.4 to 0.6 of the four highest measured constants, those of Nb₂O₅, SrTa₂O₆, LaLuO₃ and a bismuth borate.", "electronic_dielectric_constant": 4.33, "static_dielectric_constant": 19.0, "mean_born_charges_e": {"In": 3.37, "O": -2.15, "W": 5.83, "Zn": 2.21}}, "run_times": ["r²SCAN+rVV10 relaxation, perturbation theory with a field and Allen–Feldman sums in our DFT code, 6 runs (99 to 104 atoms): 578 to 825 s each on 16 vCPUs (AMD EPYC)."]}